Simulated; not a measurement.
{"formula": "PuHCl3", "space_group": "P-1", "property": "band gap", "method": {"name": "HSE06, without phonons or spin–orbit coupling", "program": "dft", "known_error": "We have no test on such magnets, and in our tests on four magnetic dioxides of actinides HSE06 missed the measured gap by 0.3 eV on average."}, "notes": ["Spin–orbit coupling, which is left out, splits a partly filled f shell, and may change this gap markedly.", "Coordinates of k are in the reciprocal axes of the conventional cell.", "The remaining notes are on the crystal's structure and ground state.", "A partly filled 5f shell has several states in r²SCAN, and a calculation can end in one that is up to 0.1 eV per atom above the lowest, with another gap and another ranking of the magnetic orders. An order of the 5f electrons can distort a crystal far more here than it really does: in our tests it strained a cubic one by 3.5%.", "r²SCAN puts the filled 5f levels of plutonium too high and the empty ones too low, so the real gap may be much wider than r²SCAN's, as it was by 1.5 to 2 eV in our tests of three dioxides.", "r²SCAN+rVV10 can choose the wrong magnetic order, or give one to a crystal that really has none."], "caution": "The crystal's structure or ground state is in some doubt; see the notes after the results.", "structure": {"cell": {"a": 5.428, "b": 6.764, "c": 13.082, "alpha": 85.1, "beta": 86.17, "gamma": 76.21}, "sites": [["Pu", "2i", 0.1835, 0.2457, 0.4141], ["Pu", "2i", 0.3161, 0.2535, 0.0885], ["H", "2i", 0.0101, 0.5413, 0.1847], ["H", "2i", 0.0838, 0.5208, 0.8232], ["Cl", "2i", 0.0915, 0.0582, 0.2494], ["Cl", "2i", 0.1404, 0.378, 0.608], ["Cl", "2i", 0.2113, 0.6559, 0.9875], ["Cl", "2i", 0.2947, 0.8509, 0.5173], ["Cl", "2i", 0.3481, 0.1158, 0.8948], ["Cl", "2i", 0.462, 0.4032, 0.2579]], "relaxed_in": "r²SCAN+rVV10", "starting_structure": "a calculated one from the Alexandria database"}, "values": {"band_gap_eV": 3.23, "gap_type": "direct", "valence_top_at": "Γ", "conduction_bottom_at": "Γ", "least_direct_gap_eV": 3.23, "band_gap_with_spin_orbit_eV": null}, "ground_state": {"method": "r²SCAN+rVV10", "program": "dft", "energy_above_hull_meV_per_atom": 56, "band_gap_eV": 0.75, "band_gap_with_spin_orbit_eV": 0.63, "magnetic_order": "ferromagnetic", "kind_of_order_is_decided_in_this_method": false}, "notes_on_the_results": {"notes": ["Both edges belong to the majority spin.", "The conduction bands are as low at a point near k = (0.06, 0.32, 0.08), to within 0.01 eV.", "HSE06 with spin–orbit coupling isn't set up here for magnets. The change that the coupling makes in r²SCAN+rVV10 would leave a gap of 3.11 eV, but what it does to this partly filled shell there needn't hold in HSE06.", "The remaining notes are on the crystal's structure and ground state.", "The crystal's relaxation moved far from the starting structure.", "The crystal's relaxation began in space group P2/c with 20 atoms in the primitive cell, and didn't keep that symmetry.", "The ground state's moments on plutonium are the spins alone, without the orbital moments that spin–orbit coupling brings. The real moments on plutonium, and their order, may be quite different, or they may vanish.", "The magnetic order is undecided, since an order that lay near or below parallel spins in rougher runs has no final run on this structure."]}, "run_times": {"this_property": ["HSE06 single point with band energies, 2 runs (20 atoms, 18 k-points, bands at 8 k-points, spin-polarised): 17 to 26 min each on 16 vCPUs (AMD EPYC).", "PBEsol+U single point, 2 runs (20 atoms, 6 k-points, spin-polarised): 12 to 80 s each on 4 vCPUs (AMD EPYC).", "PBEsol+U search for the lowest filling of the orbitals (20 atoms, 6 k-points, spin-polarised, light settings): 69 s on 4 vCPUs (AMD EPYC).", "Together these used 11 vCPU-hours."]}}